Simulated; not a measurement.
{"reaction": "GaH3 + NH3 → GaH2(NH2) + H2", "what": "Exchange of H in gallium trihydride with NH3, in the gas", "ligands": {"NH2": "amido"}, "about": "Each species is calculated as one uncharged molecule in vacuum, in its lowest form found, whatever its form in a real solid, liquid or vapour. Molecules are chosen to fill series, and some have never been made.", "series": ["Exchange of H in MH3 with NH3, in the gas", "Exchange of X in GaX3 with NH3, in the gas", "Exchange of H in GaH3 with a co-reactant, in the gas"], "method": {"program": "The DFT code, in Gaussian basis sets, with all electrons and scalar relativity (X2C).", "structures": "Shapes, conformers and spins were searched with the learned potential OrbMol-v2. The lowest few of each spin were then relaxed in PBE0-D3(BJ), which also gave the harmonic vibrations. That used x2c-TZVPPall on C and H, and the energies' basis on other atoms.", "energies": "Single points on those structures, each with a search for lower electronic states, in x2c-TZVPPall (quadruple zeta from K on) with added diffuse functions, and with no counterpoise correction. Open shells are unrestricted, and so is a singlet where that lowers it. Each species has the spin that is lowest in ωB97M-V, which is the main method. ωB97M(2) is a double hybrid.", "CCSD(T)": "On restricted Hartree–Fock orbitals, in x2c-TZVPPall, plus MP2's change on going to x2c-QZVPPall with added diffuse functions. Hf to Hg instead have cc-pwCVTZ-PP and cc-pwCVQZ-PP, with core potentials. The valence is correlated, with any shells just under it, and the rest is frozen. It isn't extrapolated to a complete basis.", "thermal_terms": "An ideal gas at 1 bar, of rigid rotors with PBE0-D3(BJ)'s unscaled harmonic vibrations. The entropy of modes under about 100 cm⁻¹ is damped by Grimme's formula. Only one conformer counts, so entropies and free energies of floppy molecules are rough. All the methods share these terms, and the spin–orbit shift.", "charges_and_bond_orders": "Intrinsic charges and spin populations come from the DFT code's own form of intrinsic atomic orbitals, and bond orders are Wiberg–Mayer indices in similar orbitals.", "spin_orbit_coupling": "Only degenerate radicals' first-order lowering is counted, from their PBE0 orbitals, or for a free atom from the DFT code's built-in PBE atom."}, "check_against_measurements": "This reaction counts as unchecked, as the check had too few cases like it. On 30 measured exchange enthalpies (nearly all the mean, per ligand, of replacing all of a centre's halides, methyls or hydrides with HF or water), ωB97M-V is off by a mean of 5 kJ/mol (11%), and passes the marks that were set beforehand.", "check_of_the_search": "Of 139 random reactions that were searched again, with 2.5 times the effort and other random starts, 0 of 263 species and 2 of 32 saddles came out over 4 kJ/mol lower. The largest fall in a barrier was 41 kJ/mol (13%). The reaction enthalpies moved by a mean of 0.1 kJ/mol (0.04%). That leaves out 1 whose repeat hadn't ended.", "products_less_reactants": {"enthalpy_at_298_K_kJ_per_mol": {"ωB97M-V": -38.4, "PBE0-D3(BJ)": -36.8, "r²SCAN-D4": -45.7, "ωB97M(2)": -42.6, "CCSD(T)": -45.5}, "agreement": "The 5 values agree on its sign. They span 9 kJ/mol, or 23% of ωB97M-V's.", "its_parts_kJ_per_mol": {"ωB97M-V electronic energy": -28.5, "spin–orbit shift": 0.0, "PBE0-D3(BJ) zero-point energy": -11.3, "heating to 298 K": 1.4}, "PBE0-D3(BJ)_entropy_at_298_K_J_per_mol_K": -16, "ωB97M-V_Gibbs_energy_at_1_bar_kJ_per_mol": {"298 K": -34, "500 K": -31, "700 K": -30}, "D3(BJ)_dispersion's_part_of_PBE0's_value_kJ_per_mol": -1.8}, "barrier": {"path": "One step, in the reactant's spin, in which one molecule of the co-reactant binds to the centre, and passes a hydrogen to the leaving ligand's donor atom. No other mechanism was searched, and one may be faster. Any complex of the two reactants isn't calculated here. Where a Lewis acid meets a base such as NH3 or H2O, the barrier from their complex can be higher by 100 kJ/mol or more.", "search": "It's the lowest found in 16 tries with the learned potential OrbMol-v2, refined in PBE0-D3(BJ). It was followed downhill to both sides in PBE0-D3(BJ) too.", "check_against_measurements": "This kind of step is unchecked, as the check had no such case. A check on 9 measured activation energies (of β-hydride elimination from alkyls of B, Al and Ga, and of the decay of SiH4, Si2H6 and GeH4) missed its marks, as only 5 gave a saddle in PBE0. With ωB97M-V added for such saddles, 9 of the same cases give one, and ωB97M-V is off by a mean of 10 kJ/mol (6.3%), and most on Si2H6, whose saddle lies under its products. Its changes between like molecules are 83% off, and too few are clear for a verdict.", "from_the_separate_reactants_to_the_saddle_without_tunnelling": {"enthalpy_at_298_K_kJ_per_mol": {"ωB97M-V": 66.0, "PBE0-D3(BJ)": 51.6, "r²SCAN-D4": 43.5, "ωB97M(2)": 65.1, "CCSD(T)": 63.9}, "agreement": "The 5 values agree on its sign. They span 23 kJ/mol, or 34% of ωB97M-V's.", "its_parts_kJ_per_mol": {"ωB97M-V electronic energy": 73.2, "spin–orbit shift": 0.0, "PBE0-D3(BJ) zero-point energy": -0.6, "heating to 298 K": -6.6}, "PBE0-D3(BJ)_entropy_at_298_K_J_per_mol_K": -133, "ωB97M-V_Gibbs_energy_at_1_bar_kJ_per_mol": {"298 K": 106, "500 K": 133, "700 K": 159}, "D3(BJ)_dispersion's_part_of_PBE0's_value_kJ_per_mol": -5.0}, "saddle_in_PBE0-D3(BJ)": {"imaginary_wavenumber_cm⁻¹": 1342, "breaking": [{"bond": "N–H", "length_Å": 1.422, "order": 0.32}, {"bond": "Ga–H", "length_Å": 1.858, "order": 0.35}], "forming": [{"bond": "H–H", "length_Å": 0.984, "order": 0.43}, {"bond": "Ga–N", "length_Å": 1.97, "order": 0.62}], "moving_hydrogen's_intrinsic_charge_e": 0.22, "centre's_intrinsic_charge_e": 0.58, "atoms_Å": "Ga 0.000 0.000 0.000; H 0.420 1.383 -1.168; H 1.041 0.092 1.136; H -1.541 -0.011 0.086; N 0.695 -0.875 -1.622; H 0.643 0.546 -1.634; H 1.592 -1.336 -1.591; H 0.063 -1.397 -2.213"}}, "rates": {"method": "Transition-state theory for this one path, with no tunnelling or recrossing, for a free precursor molecule in 100 Pa of the co-reactant. It's capped where the step or its reverse would outrun the collisions of hard spheres 5 Å across. Where the two bind by over about 90 kJ/mol, most of the precursor can be held as their complex, and reacts more slowly than this. It's the forward rate alone, in the high-pressure limit, so a small molecule at a reactor's pressure can be far slower, and a surface far faster. The rates aren't checked against measurements, and an error of 10 kJ/mol changes one 8-fold at 300 °C. The methods share their entropies, whose error can be tenfold too, and isn't in the spread.", "200 °C": {"log10_of_the_rate_per_s": {"ωB97M-V": -4.3, "PBE0-D3(BJ)": -2.7, "r²SCAN-D4": -1.8, "ωB97M(2)": -4.2, "CCSD(T)": -4.0}, "spread_across_methods_in_powers_of_ten": 2.5, "in_ωB97M-V": {"set_by": "the saddle", "ΔH_kJ_per_mol": 66, "log10_of_the_prefactor_of_exp(−ΔH/RT)_per_s": 3.0}}, "300 °C": {"log10_of_the_rate_per_s": {"ωB97M-V": -2.9, "PBE0-D3(BJ)": -1.6, "r²SCAN-D4": -0.9, "ωB97M(2)": -2.8, "CCSD(T)": -2.7}, "spread_across_methods_in_powers_of_ten": 2.1, "in_ωB97M-V": {"set_by": "the saddle", "ΔH_kJ_per_mol": 67, "log10_of_the_prefactor_of_exp(−ΔH/RT)_per_s": 3.2}}, "400 °C": {"log10_of_the_rate_per_s": {"ωB97M-V": -1.9, "PBE0-D3(BJ)": -0.8, "r²SCAN-D4": -0.2, "ωB97M(2)": -1.9, "CCSD(T)": -1.8}, "spread_across_methods_in_powers_of_ten": 1.7, "in_ωB97M-V": {"set_by": "the saddle", "ΔH_kJ_per_mol": 68, "log10_of_the_prefactor_of_exp(−ΔH/RT)_per_s": 3.3}}}, "species": [{"species": "GaH3", "name": "gallium trihydride", "formula": "H3Ga", "spin": "singlet", "starts_relaxed": {"by the learned potential": 16, "by DFT, until clearly higher": 3}, "in_PBE0-D3(BJ)": {"bonds_to_the_centre": [{"ligand": "H", "count": 3, "distances_Å": {"Ga–H": 1.554}, "bond_order": 0.95, "relaxed_force_constant_N_per_m": 228, "ligand's_intrinsic_charge_e": -0.16}], "angles_degrees": {"H–Ga–H": [120]}, "centre's_charge_e": {"intrinsic": 0.47, "Bader": 1.18}, "dipole_moment_D": 0.0, "highest_filled_level_eV": -8.59, "orbital_gap_eV": 6.77, "zero_point_energy_kJ_per_mol": 49.2, "entropy_at_298_K_J_per_mol_K": 218, "strongest_harmonic_infrared_bands_[cm⁻¹,km/mol]": [[732, 157], [766, 275], [1989, 496]], "atoms_Å": "Ga 0.000 0.000 0.000; H 0.301 0.939 -1.200; H 1.107 -0.299 1.048; H -1.408 -0.639 0.152"}}, {"species": "NH3", "name": "ammonia", "formula": "H3N", "smiles": "N", "spin": "singlet"}, {"species": "GaH2(NH2)", "name": "amidodihydridogallium", "formula": "H4GaN", "spin": "singlet", "starts_relaxed": {"by the learned potential": 24, "by DFT, until clearly higher": 3}, "in_PBE0-D3(BJ)": {"bonds_to_the_centre": [{"ligand": "H", "count": 2, "distances_Å": {"Ga–H": 1.545}, "bond_order": 0.94, "relaxed_force_constant_N_per_m": 235, "ligand's_intrinsic_charge_e": -0.16}, {"ligand": "NH2", "count": 1, "distances_Å": {"Ga–N": 1.804}, "bond_order": 1.12, "relaxed_force_constant_N_per_m": 385, "ligand's_intrinsic_charge_e": -0.31}], "angles_degrees": {"H–Ga–H": [127], "H–Ga–N": [117]}, "centre's_charge_e": {"intrinsic": 0.64, "Bader": 1.32}, "dipole_moment_D": 0.82, "highest_filled_level_eV": -7.45, "orbital_gap_eV": 6.63, "zero_point_energy_kJ_per_mol": 102.2, "entropy_at_298_K_J_per_mol_K": 264, "strongest_harmonic_infrared_bands_[cm⁻¹,km/mol]": [[304, 198], [623, 48], [694, 152], [772, 86], [2015, 294]], "atoms_Å": "Ga 0.000 0.000 0.000; H 0.080 -1.301 -0.830; H 1.064 1.118 0.080; N -1.495 0.239 0.981; H -1.666 1.041 1.562; H -2.258 -0.414 1.014"}}, {"species": "H2", "name": "hydrogen", "formula": "H2", "smiles": "[H][H]", "spin": "singlet"}], "run_times": ["search over shapes, conformers and spins, with the learned potential OrbMol-v2, 4 runs (2 to 6 atoms): 10 to 20 s each on 4 vCPUs (AMD EPYC, Intel Xeon).", "PBE0-D3(BJ) relaxations and vibrations, in the DFT code, 4 runs (2 to 6 atoms): 3 to 83 s each on 4 vCPUs (AMD EPYC).", "single points in four functionals, with PBE0's charges and bond orders, in the DFT code, 5 runs (2 to 8 atoms): 10 to 54 s each on 4 vCPUs (AMD EPYC).", "CCSD(T) in a triple-zeta basis, and MP2 in a quadruple-zeta one, in the DFT code, 3 runs (2 to 4 atoms): 3 to 6 s each on 4 vCPUs (AMD EPYC).", "CCSD(T) in a triple-zeta basis, and MP2 in a quadruple-zeta one, in the DFT code, 2 runs (6 to 8 atoms): 10 to 17 s each on 8 vCPUs (AMD EPYC).", "search for the saddle point, with the learned potential OrbMol-v2 (8 atoms): 44 s on 4 vCPUs (Intel Xeon).", "PBE0-D3(BJ) saddle search and vibrations, in the DFT code (8 atoms): 75 s on 4 vCPUs (AMD EPYC)."]}